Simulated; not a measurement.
{"formula": "ZrRu6Al5", "space_group": "Immm", "property": "electric field gradients and quadrupole couplings", "method": {"name": "r²SCAN", "program": "dft", "known_error": "In our tests on 74 crystals, 83 quadrupole couplings of various elements lay typically 10% from the measured ones, and within 25% four times in five, though small ones can be far off."}, "notes": ["The gradients are for atoms at rest. Vzz is the tensor's principal value of largest size. A coupling is the size of eQVzz/h, for the isotope's tabulated quadrupole moment Q (Stone, IAEA, INDC(NDS)-0833, 2021). A site's number counts its element's sites in the structure's order."], "caution": "Some of these results are doubtful; see the notes after them.", "values": {"sites": {"Zr": {"Vzz_1e21_V_per_m2": null}, "Ru1": {"Vzz_1e21_V_per_m2": 1.32, "asymmetry": 0.22, "isotope": "101Ru", "quadrupole_coupling_size_MHz": 14.7, "highest_NQR_line_MHz": 4.37}, "Ru2": {"Vzz_1e21_V_per_m2": 0.93, "asymmetry": 0.06, "isotope": "101Ru", "quadrupole_coupling_size_MHz": 10.3, "highest_NQR_line_MHz": 3.09}, "Al1": {"Vzz_1e21_V_per_m2": -0.78, "asymmetry": 0.73, "Vzz_axis": "along b", "isotope": "27Al", "quadrupole_coupling_size_MHz": 2.76, "highest_NQR_line_MHz": 0.763}, "Al2": {"Vzz_1e21_V_per_m2": -0.17, "asymmetry": 0.19, "Vzz_axis": "along c", "isotope": "27Al", "quadrupole_coupling_size_MHz": 0.618, "highest_NQR_line_MHz": 0.184}, "Al3": {"Vzz_1e21_V_per_m2": 0.51, "asymmetry": 0.66, "Vzz_axis": "along b", "isotope": "27Al", "quadrupole_coupling_size_MHz": 1.81, "highest_NQR_line_MHz": 0.508}}}, "structure": {"cell": {"a": 4.296, "b": 6.075, "c": 12.846}, "sites": [["Zr", "2a", 0, 0, 0], ["Ru", "4h", 0, 0.2362, 0.5], ["Ru", "8l", 0, 0.2569, 0.171], ["Al", "2d", 0.5, 0, 0.5], ["Al", "4i", 0, 0, 0.3311], ["Al", "4j", 0.5, 0, 0.165]], "relaxed_in": "r²SCAN", "starting_structure": "a calculated one from the Alexandria database"}, "ground_state": {"method": "r²SCAN", "program": "dft", "energy_above_hull_meV_per_atom": 4, "magnetic_order": "none"}, "notes_on_the_results": {"notes": ["In 10²¹ V/m², Vzz comes out as +0.49 (asymmetry 0.29) at Zr. That isn't given as a value, since it changes much with the k-points.", "At Al2, a coarser mesh of k-points changes the gradient by 6%.", "By Löwdin's projections, Al1's p orbital along the axis of Vzz holds 0.76 electrons, and the two across it 0.70 each on average; Al2's p orbital along the axis of Vzz holds 0.73 electrons, and the two across it 0.72 each on average; Al3's p orbital along the axis of Vzz holds 0.70 electrons, and the two across it 0.74 each on average. These counts move charge from anions to cations, so they compare only between sites with like neighbours, and to about 0.03 electron. In our tests an imbalance of under 0.2 electron followed the gradient poorly.", "At Ru1 and Ru2, a coarser mesh of k-points may change the gradient by up to a quarter, or by 0.04 × 10²¹ V/m² where it is small."]}, "run_times": {"this_property": ["r²SCAN single point with electric field gradients (12 atoms, 1,125 k-points): 13 s on 16 vCPUs (AMD EPYC).", "r²SCAN single point with electric field gradients (12 atoms, 540 k-points): 22 s on 4 vCPUs (AMD EPYC).", "r²SCAN single point (12 atoms, 540 k-points): 32 s on 4 vCPUs (AMD EPYC).", "Together these used 7.1 vCPU-minutes."]}}